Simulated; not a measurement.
{"formula": "GaAlF6", "space_group": "R-3", "property": "point defect", "of": {"defect": "interstitial H"}, "method": {"name": "HSE06 supercell at one k-point, with the atoms held where r²SCAN left them after a search in PBEsol, and corrected for its size", "program": "VASP 6.6.1, with our DFT code for the band gap and the permittivities, and pydefect 0.10.1 for the correction", "known_error": "Hydrogen's levels were 0.09 eV from measured ones on average in eight semiconductors, though in wide gaps it came out deep where a shallow state is also seen."}, "notes": ["Charges from +1 to −1 were calculated, in a supercell of 64 atoms whose images lie 9.8 Å apart. There, at one mean-value k-point, away from Γ, VASP relaxed ten defect structures with PBEsol, and then, with r²SCAN, the best at each charge that the defect held. A relaxation stops, often at its first step in the second functional, once it is predicted to gain under 4 meV more in the first or 8 meV in the second, and that gain is counted. One that runs out of steps may have up to 50 meV left. The size correction (after Kumagai and Oba) uses a static permittivity of 5.2 to 5.7 by axis.", "Only its likeliest places were calculated, so a lower one may have been missed. Only the nearest neighbours are listed, so longer bonds may be left out.", "The remaining notes are on the crystal's structure and ground state.", "The gap of a halide in r²SCAN is typically 25 to 35% too narrow, by our tests."], "caution": "Some of these results are doubtful; see the notes after them.", "values": {"host_band_gap_eV": 8.92, "stable_charges": [1, -1], "transition_levels": [{"charges": "+1/-1", "above_valence_band_eV": 6.9, "below_conduction_band_eV": 2.02}]}, "structure": {"cell": {"a": 4.903, "c": 12.792}, "sites": [["Ga", "3a", 0, 0, 0], ["Al", "3b", 0, 0, 0.5], ["F", "18f", 0.0082, 0.3986, 0.2481]], "relaxed_in": "r²SCAN", "starting_structure": "a calculated one from the Alexandria database"}, "ground_state": {"method": "r²SCAN", "program": "our DFT code", "energy_above_hull_meV_per_atom": 4, "magnetic_order": "none"}, "notes_on_the_results": {"notes": ["VASP then ran HSE06 on three of the defect's structures and on the perfect cell, with the atoms held. Those are the states that were stable in r²SCAN or might become so, and the hybrid hasn't tested any other charge. The valence-band top is the perfect cell's highest level, moved by r²SCAN's step from its k-point to the true top, and the gap of 8.9 eV is HSE06's by our DFT code.", "As the Fermi level rises through the gap, the defect's charge goes from +1 to −1. (+1/−1) lies 6.90 eV above the valence-band top and 2.02 eV below the conduction-band bottom. It takes more than one electron at once (negative U), and there the charge 0 lies 0.42 eV higher.", "Counting from the valence-band top, the study from r²SCAN's energies, in the same gap, has (+1/−1) at 6.82 eV.", "At a charge of +1, it has 2 F at 1.12 to 1.20 Å. At a charge of −1, it has 1 Ga at 1.52 Å.", "HSE06 often makes so wide a gap too narrow, by a few tenths of an eV or, in the widest, by over 2 eV, so levels may lie further from one edge or both than is given, and one just inside the true gap may be missed."]}, "run_times": {"this_property": ["Our DFT code, r²SCAN single point (8 atoms, 100 k-points): 5 s on 4 vCPUs (AMD EPYC).", "Our DFT code, HSE06 single point with band energies (8 atoms, 4×4×4 k-mesh, bands at 1 k-point): 15 s on 16 vCPUs (AMD EPYC).", "Our DFT code, r²SCAN single point with band energies (8 atoms, 6×6×6 k-mesh, bands at 4 k-points): 6 s on 4 vCPUs (AMD EPYC).", "Our DFT code, r²SCAN DFPT Γ-point phonons, permittivity and Born charges with their ground state (8 atoms, 100 k-points, further k-points of its own for the field's response): 11 s on 16 vCPUs (AMD EPYC).", "pydefect, finite-size charge corrections, 13 runs: 2 to 3 s each on 4 vCPUs, summing to 27 s.", "Its runs, timed or not, include those on the perfect crystal, and the semilocal search for the defect's structures."]}}